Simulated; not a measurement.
{"formula": "LaAu3Ge", "space_group": "Cm", "property": "orbital make-up of the electronic states", "method": {"name": "r²SCAN, with Löwdin's projections of the states", "program": "our DFT code", "known_error": "In our tests on 61 crystals, our DFT code and VASP agreed within 0.05 eV on a centre and 1 point on a share nine times in ten, but another choice of orbitals often changes a share by 10 to 60% of itself, and typically moves a centre by 0.1 eV, or by 0.3 for an early metal's d and 0.7 for a metal's p."}, "notes": ["Our DFT code projects the states on free atoms' orbitals, made orthogonal by Löwdin's method, and our own script averages over energy, so counts and shares are approximate.", "A shell's centre is the mean energy of the middle 80% of its filled states, over all its element's atoms, and its marks are the means around their 10% and 90% points. Its count includes its share of the bonds, so a formally empty shell has one too.", "Energies are from the Fermi level, and states are counted down to −12 eV, or −17 for La 5d, Ge 4s and Ge 4p. A shell may have gaps between its marks, so its centre is a mean and needn't be a level. Weight in a distant band can pull a mark far out, and the centre too.", "Densities of states are of both spins, and are converged to about 5%, except beside narrow peaks and in dips. Those at the Fermi level are averaged over about 0.1 eV, so beside a steep edge they take in its tail.", "The rest of the states lies in shells that aren't named, such as most elements' outer s, or in no orbital, as between the atoms. Most metals' empty p shells aren't projected on, so their neighbours' counts and shares take in part of that weight.", "The d shell of La is wide enough to take in part of the neighbours' states, so its weight in the filled states and at the Fermi level can be too high.", "The f shell of La is empty in the free atom, so its count is mixed in from other states, and its weight in the filled states and at the Fermi level depends much on the projection.", "These states are calculated without spin–orbit coupling, which would split Au 5d."], "caution": "The crystal's structure or ground state is in some doubt; see the notes after the results.", "structure": {"cell": {"a": 6.564, "b": 6.557, "c": 6.027, "beta": 123.1}, "sites": [["La", "2a", 0, 0, 0], ["Au", "2a", 0.3724, 0, 0.7926], ["Au", "4b", 0.4962, 0.2218, 0.4816], ["Ge", "2a", 0.6748, 0, 0.2741]], "relaxed_in": "r²SCAN", "starting_structure": "a calculated one from the Alexandria database"}, "values": {"filled_shells": {"La 5d": {"electrons_per_atom": 2.0, "centre_eV": -2.78, "lower_mark_eV": -7.0, "upper_mark_eV": -0.3}, "La 4f": {"electrons_per_atom": 0.2, "centre_eV": -2.21, "lower_mark_eV": -5.7, "upper_mark_eV": -0.2}, "Au 5d": {"electrons_per_atom": 9.6, "centre_eV": -4.83, "lower_mark_eV": -6.2, "upper_mark_eV": -3.2}, "Ge 4s": {"electrons_per_atom": 1.5, "centre_eV": -9.13, "lower_mark_eV": -10.6, "upper_mark_eV": -2.2}, "Ge 4p": {"electrons_per_atom": 3.2, "centre_eV": -3.55, "lower_mark_eV": -6.6, "upper_mark_eV": -0.5}}, "states_at_the_fermi_level_per_eV_per_atom": 0.42, "mean_states_per_eV_per_atom_in_ranges_from_the_fermi_level": {"−1.5 to 0 eV": 0.44, "−0.3 to 0 eV": 0.47, "0 to 0.3 eV": 0.46, "0 to 1.5 eV": 0.53}, "shares_at_the_fermi_level_percent": {"La 5d": 39, "Ge 4p": 16, "Au 5d": 11, "La 4f": 5, "Ge 4s": 2, "the rest": 27}, "states_at_the_fermi_level_per_eV_per_atom_of_its_element": {"La 5d": 0.83, "La 4f": 0.096, "Au 5d": 0.077, "Ge 4s": 0.05, "Ge 4p": 0.35}}, "ground_state": {"method": "r²SCAN", "program": "our DFT code", "energy_above_hull_meV_per_atom": 34, "magnetic_order": "none"}, "notes_on_the_results": {"notes": ["Within 1.5 eV of the Fermi level the density of states, per eV and atom and averaged over about 0.1 eV, is highest (0.76) at the upper end of that range. Within 1.5 eV of the Fermi level it is lowest (0.26) at the lower end of that range.", "The remaining notes are on the crystal's structure and ground state.", "The crystal's relaxation moved far from the starting structure."]}, "run_times": {"this_property": ["Our DFT code, r²SCAN single point with density of states (5 atoms, 567 k-points, 3,328-point k-mesh for the density of states): 58 s on 16 vCPUs (AMD EPYC)."]}}